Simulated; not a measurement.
{"formula": "GdAuGe", "space_group": "P6_3mc", "property": "magnetic ground state among collinear orders", "method": {"name": "r²SCAN", "program": "dft", "known_error": "On compounds whose moments are Gd's in our tests, it told rightly whether a magnet has a net moment or is an antiferromagnet in 74 of 88, and gave a net moment to 14 of the 68 antiferromagnets. Its competing phases and elements may have used any of our builds. Put on one zero, their energies agreed within 0.13 meV per atom in nine of ten, but about one magnetic run in fifty ended in another state."}, "notes": ["The moments are spins alone, and a site's is that within a sphere whose radius is about 0.4 of its atom's shortest bond.", "The values with spin–orbit coupling rest on a further run, with no atom moved and the spins started along c. All the others leave it out.", "r²SCAN can choose the wrong magnetic order in a metal."], "caution": "Some of these results are doubtful; see the notes after them.", "structure": {"cell": {"a": 4.437, "c": 7.53}, "sites": [["Gd", "2a", 0, 0, 0], ["Au", "2b", "1/3", "2/3", 0.222], ["Ge", "2b", "1/3", "2/3", 0.788]], "relaxed_in": "r²SCAN", "starting_structure": "a calculated one, made by putting other elements into a structure from the Materials Project or the Crystallography Open Database and relaxing it with the learned potential PET-OMat"}, "values": {"magnetic_order": "antiferromagnetic", "kind_of_order_is_decided_in_this_method": false, "net_moment_μB_per_formula_unit": 0.0, "site_moments_μB": {"Gd": [7.07, -7.07]}, "with_spin_orbit": {"sizes_of_spin_moments_μB": {"Gd": 7.04}}, "without_it_on_the_same_k_points": {"sizes_of_spin_moments_μB": {"Gd": 7.06}}, "list_of_orders": [{"order": "the ground state's order (spins opposed in none of the Gd–Gd pairs at 3.77 Å and 2/3 at 4.44 Å)", "energy_meV_per_magnetic_atom": -3.4}, {"order": "spins opposed in half of the Gd–Gd pairs at 3.77 Å and none at 4.44 Å", "energy_meV_per_magnetic_atom": -1.9}, {"order": "spins opposed in half of the Gd–Gd pairs at 3.77 Å and 2/3 at 4.44 Å", "energy_meV_per_magnetic_atom": -1.3}, {"order": "spins opposed in all of the Gd–Gd pairs at 3.77 Å and 2/3 at 4.44 Å", "energy_meV_per_magnetic_atom": -0.9}, {"order": "parallel spins", "energy_meV_per_magnetic_atom": 0}]}, "ground_state": {"method": "r²SCAN", "program": "dft", "energy_above_hull_meV_per_atom": 0}, "notes_on_the_results": {"notes": ["By their coarse meshes of k-points, the list's energies can be several meV off.", "The magnetic order is undecided, since the lowest states are too close to rank with confidence. One of them has a net moment of 7.0 μB per formula unit, and the values are for another. Spins are parallel out to 3.77 Å, and opposed in 2/3 of the Gd–Gd pairs at 4.44 Å and in 2/3 at 5.82 Å. The spins form alternating (100) layers, 3.8 Å apart.", "This is the lowest state found from six collinear starts. The list's distances and energies, per Gd, are from rougher runs with fewer k-points, on the structure relaxed from parallel spins. With the full k-points, and relaxed only where that promised a gain, this state lies 2.9 meV per Gd below parallel spins. Relaxing this order promised next to no gain, so its structure is the one to which the parallel start relaxed. The list leaves out further states, from +1.1 up."]}}